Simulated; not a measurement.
{"formula": "PtScF6", "space_group": "P-1", "property": "altermagnetism and spin splitting", "method": {"name": "r²SCAN", "program": "dft", "known_error": "Its classing of a given order agreed with a second analysis for all 137 antiferromagnets in our tests, so it is as sure as the calculated order and structure."}, "notes": ["In the calculated order, spins are opposed in half of the Pt–Pt pairs at 5.12 Å and in all at 5.24 Å. The real crystal's pattern can be another.", "The values leave out spin–orbit coupling.", "The remaining notes are on the crystal's structure and ground state.", "The magnetic orders were compared without spin–orbit coupling, which is strong on Pt, and can change which is lowest.", "r²SCAN can choose the wrong magnetic order, or give one to a crystal that really has none."], "caution": "The crystal's structure or ground state is in some doubt; see the notes after the results.", "values": {"is_altermagnet": false, "largest_spin_moment_within_a_sphere_μB": 0.55}, "structure": {"cell": {"a": 5.12, "b": 5.118, "c": 5.557, "alpha": 63.66, "beta": 89.53, "gamma": 61.51}, "sites": [["Pt", "1a", 0, 0, 0], ["Sc", "1f", 0.5, 0, 0.5], ["F", "2i", 0.1168, 0.1323, 0.2464], ["F", "2i", 0.2369, 0.149, 0.7485], ["F", "2i", 0.4112, 0.4688, 0.2664]], "relaxed_in": "r²SCAN", "starting_structure": "a calculated one from the Alexandria database"}, "ground_state": {"method": "r²SCAN", "program": "dft", "energy_above_hull_meV_per_atom": 81, "magnetic_order": "antiferromagnetic"}, "notes_on_the_results": {"notes": ["It isn't an altermagnet, since a translation takes one spin's atoms to the other's, which makes the two spins' bands the same at every k-point. None of the orders that were searched is one.", "The remaining notes are on the crystal's structure and ground state.", "Without a U, the gap in r²SCAN of a compound with moments on an open d shell can be several times too narrow."]}}